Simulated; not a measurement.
{"pair": "La–Hg", "atomic_numbers": [57, 80], "series": ["Short-range repulsion between La and another atom", "Short-range repulsion between Hg and another atom"], "about": "The energy of two neutral atoms as they're pushed together, over that of the separate atoms in the same method. It sets how an ion scatters and slows in plasma etching, sputtering and implantation. Each value is that of the lowest electronic state found with the nuclei at rest. A real collision can be too fast to stay in that state, and can eject electrons, and in a solid the neighbours change the last few eV.", "method": "All-electron calculations in PySCF, spin-unrestricted, with scalar relativity (spin-free X2C), Gaussian nuclei, density fitting and no spin–orbit coupling. The basis is Dyall's uncontracted all-electron triple-zeta one, to which we added even-tempered diffuse functions, and d and f functions in its gaps. It has no counterpoise correction. Of the functionals, r²SCAN is the main one, and only ωB97M-V has a term for dispersion.", "search": "At each distance r²SCAN searched the spins and the numbers of filled σ, π, δ and φ orbitals, in the like double-zeta basis, with real orbitals and the symmetry C2v. It moved one electron at a time, tried the neighbouring distances' configurations and orbitals, and tried opposite spins on the two atoms. The other methods ranked up to twelve of its configurations within 2 eV of its lowest, in that basis. Its own lowest few and each of theirs were then run in the triple-zeta basis, where each method gives its lowest. They all start from r²SCAN's orbitals, so they can miss a state that it puts higher or lacks, as where Hartree–Fock would part the two spins further, or slide into another of the same symmetry. No solution's stability was tested, so one may be a saddle point, and too high. For each free atom, up to eight within 2 eV were run in every method. A d-block atom was also run from every high-spin filling of its s and d orbitals, and of their hybrids. Under about 100 eV, Hartree–Fock then made a like search of its own for the pair, and gives the lower of its two results. MP2 and CCSD(T) weren't run on that search's states.", "correlated_methods": "CCSD(T) is unrestricted MP2 in the triple-zeta basis, plus the difference between CCSD(T) and MP2 in the double-zeta one, without its highest empty orbitals. For the pair it's the lowest over the configurations that are lowest in r²SCAN, ωB97M-V or MP2. A run with an amplitude over 0.6 has broken down, and isn't counted, for the pair or for an atom. CCSD(T) also needs the same Hartree–Fock determinant in both bases. So under 100 eV it isn't given where a jump in the difference between their MP2 correlation energies suggests otherwise, as at about 0.2% of points. MP2 and CCSD(T) correlate the outer 23 of the 137 electrons, and are given only at distances where a gap still lies between those and the rest. In MP2 tests of four heavy pairs that freeze shallow shells, that raised the repulsion by up to 4% at 20 to 110 eV, and by up to 16% at a few eV.", "formulas": "ZBL, Kr–C and Molière aren't calculations of this pair. They're the general screened Coulomb formulas that simulators of sputtering and implantation use, with the last two on Firsov's screening length, as in SDTrimSP's manual (Mutzke et al., report IPP 2019-02).", "numerical_checks": "A sample of 89 pairs was searched again, about twice as widely. Atoms with open d shells are the hardest to search, and there is one such atom in 39 of those pairs, and two in 14. Of the sample's 1845 distances, the second search was over 0.05 eV lower at 5 (at worst by 0.08 eV, for Mg–La at 2.2 Å, or 4% of its energy of 2.11 eV), and the first at 4 (at worst by 0.12 eV, for Br–Zr at 2 Å, or 7.1% of its energy of -1.67 eV). At 24 test geometries of 12 pairs, a much finer grid, exact integrals on the same density, and dropping fewer nearly dependent functions each moved r²SCAN's repulsion by at most 0.004 eV, and at most 0.7%.", "lab_check": "This sort of pair hasn't been checked against measurements, which we have only for pairs of noble gases. Pairs of noble gases missed our check against 26 curves of 14 pairs, which were fitted to the scattering of fast beams between 1954 and 1974, and mostly come from one review (Leonas, Sov. Phys. Usp. 15, 266 (1973)). At the middles of those curves, from 0.4 to 78 eV, r²SCAN's closest approach is off by a mean 5.4% (the mark was 5%, the signed mean is +3.7% and the worst 13%), CCSD(T)'s by 5.4% and the ZBL formula's by 9.7%. In its changes between pairs, of a mean 0.61 Å, r²SCAN is off by 21% (the mark was a third), with the right sign in 219 of the 222 over 0.1 Å.", "doubts": ["CCSD(T) puts the free La atom's configuration that is lowest in r²SCAN 0.4 eV over another. So the two methods' curves end in unlike atoms, and r²SCAN's last few eV are less sure, as are the formulas' errors against them."], "free_atoms_in_r²SCAN": {"La": {"spin": 3, "highest_filled_level_eV": -2.94, "spin_in_other_methods": {"LDA": 1, "PBE0": 1, "ωB97M-V": 1, "MP2": 1, "CCSD(T)": 1}}, "Hg": {"spin": 0, "highest_filled_level_eV": -7.01}}, "energies_eV": [{"distance_Å": 0.4, "r²SCAN": 9392.3, "LDA": 9369.5, "PBE0": 9387.7, "ωB97M-V": 9392.0, "Hartree–Fock": 9407.3, "ZBL": 10564.1, "Kr–C": 9030.6, "Molière": 11046.1}, {"distance_Å": 0.45, "r²SCAN": 6585.1, "LDA": 6566.2, "PBE0": 6582.2, "ωB97M-V": 6585.9, "Hartree–Fock": 6600.8, "MP2": 6594.1, "CCSD(T)": 6596.1, "ZBL": 7420.5, "Kr–C": 6252.7, "Molière": 7939.6}, {"distance_Å": 0.5, "r²SCAN": 4771.5, "LDA": 4755.2, "PBE0": 4769.8, "ωB97M-V": 4773.2, "Hartree–Fock": 4789.0, "MP2": 4782.3, "CCSD(T)": 4784.4, "ZBL": 5332.7, "Kr–C": 4428.8, "Molière": 5791.4}, {"distance_Å": 0.6, "r²SCAN": 2637.0, "LDA": 2622.6, "PBE0": 2637.0, "ωB97M-V": 2640.0, "Hartree–Fock": 2661.3, "MP2": 2647.6, "CCSD(T)": 2652.9, "ZBL": 2903.4, "Kr–C": 2343.7, "Molière": 3180.1}, {"distance_Å": 0.7, "r²SCAN": 1520.5, "LDA": 1508.8, "PBE0": 1521.2, "ωB97M-V": 1523.5, "Hartree–Fock": 1541.0, "MP2": 1529.7, "CCSD(T)": 1534.4, "ZBL": 1666.8, "Kr–C": 1307.7, "Molière": 1799.0}, {"distance_Å": 0.8, "r²SCAN": 922.8, "LDA": 913.0, "PBE0": 922.8, "ωB97M-V": 924.9, "Hartree–Fock": 940.1, "MP2": 928.8, "CCSD(T)": 932.3, "ZBL": 995.7, "Kr–C": 757.3, "Molière": 1039.3}, {"distance_Å": 0.9, "r²SCAN": 572.2, "LDA": 564.3, "PBE0": 572.2, "ωB97M-V": 573.7, "Hartree–Fock": 586.2, "MP2": 577.7, "CCSD(T)": 580.0, "ZBL": 614.2, "Kr–C": 450.2, "Molière": 610.1}, {"distance_Å": 1.0, "r²SCAN": 358.3, "LDA": 352.2, "PBE0": 358.2, "ωB97M-V": 359.3, "Hartree–Fock": 369.1, "MP2": 362.0, "CCSD(T)": 364.0, "ZBL": 389.3, "Kr–C": 272.9, "Molière": 362.6}, {"distance_Å": 1.1, "r²SCAN": 227.4, "LDA": 222.7, "PBE0": 227.6, "ωB97M-V": 228.3, "Hartree–Fock": 236.2, "MP2": 230.2, "CCSD(T)": 231.8, "ZBL": 252.7, "Kr–C": 167.8, "Molière": 217.7}, {"distance_Å": 1.2, "r²SCAN": 147.0, "LDA": 143.4, "PBE0": 147.3, "ωB97M-V": 147.8, "Hartree–Fock": 154.3, "MP2": 149.2, "CCSD(T)": 150.5, "ZBL": 167.6, "Kr–C": 104.3, "Molière": 131.8}, {"distance_Å": 1.3, "r²SCAN": 96.9, "LDA": 93.93, "PBE0": 97.25, "ωB97M-V": 97.58, "Hartree–Fock": 103.0, "MP2": 98.57, "CCSD(T)": 99.76, "ZBL": 113.4, "Kr–C": 65.36, "Molière": 80.33}, {"distance_Å": 1.4, "r²SCAN": 64.95, "LDA": 62.45, "PBE0": 65.32, "ωB97M-V": 65.56, "Hartree–Fock": 69.99, "MP2": 66.2, "CCSD(T)": 67.32, "ZBL": 78.05, "Kr–C": 41.26, "Molière": 49.26}, {"distance_Å": 1.5, "r²SCAN": 44.13, "LDA": 41.97, "PBE0": 44.49, "ωB97M-V": 44.69, "Hartree–Fock": 48.36, "MP2": 45.03, "CCSD(T)": 46.1, "ZBL": 54.59, "Kr–C": 26.19, "Molière": 30.36}, {"distance_Å": 1.6, "r²SCAN": 30.3, "LDA": 28.43, "PBE0": 30.65, "ωB97M-V": 30.83, "Hartree–Fock": 33.91, "MP2": 30.93, "CCSD(T)": 31.95, "ZBL": 38.72, "Kr–C": 16.71, "Molière": 18.8}, {"distance_Å": 1.8, "r²SCAN": 14.37, "LDA": 12.97, "PBE0": 14.69, "ωB97M-V": 14.99, "Hartree–Fock": 17.33, "MP2": 14.76, "CCSD(T)": 15.6, "ZBL": 20.19, "Kr–C": 6.879, "Molière": 7.287}, {"distance_Å": 2.0, "r²SCAN": 6.754, "LDA": 5.628, "PBE0": 6.99, "ωB97M-V": 7.289, "Hartree–Fock": 9.176, "MP2": 6.981, "CCSD(T)": 7.7, "ZBL": 10.94, "Kr–C": 2.869, "Molière": 2.86}, {"distance_Å": 2.2, "r²SCAN": 2.968, "LDA": 2.061, "PBE0": 3.134, "ωB97M-V": 3.425, "Hartree–Fock": 4.894, "MP2": 3.138, "CCSD(T)": 3.715, "ZBL": 6.091, "Kr–C": 1.209, "Molière": 1.134}, {"distance_Å": 2.4, "r²SCAN": 1.066, "LDA": 0.36, "PBE0": 1.188, "ωB97M-V": 1.466, "Hartree–Fock": 2.568, "MP2": 1.228, "CCSD(T)": 1.677, "ZBL": 3.464, "Kr–C": 0.514, "Molière": 0.453}, {"distance_Å": 2.6, "r²SCAN": 0.143, "LDA": -0.385, "PBE0": 0.241, "ωB97M-V": 0.508, "Hartree–Fock": 1.311, "MP2": 0.326, "CCSD(T)": 0.671, "ZBL": 2.0, "Kr–C": 0.22, "Molière": 0.183}, {"distance_Å": 2.8, "r²SCAN": -0.267, "LDA": -0.64, "PBE0": -0.175, "ωB97M-V": 0.088, "Hartree–Fock": 0.66, "MP2": -0.046, "CCSD(T)": 0.221, "ZBL": 1.168, "Kr–C": 0.095, "Molière": 0.074}, {"distance_Å": 3.0, "r²SCAN": -0.41, "LDA": -0.652, "PBE0": -0.316, "ωB97M-V": -0.051, "Hartree–Fock": 0.345, "MP2": -0.149, "CCSD(T)": 0.065, "ZBL": 0.688, "Kr–C": 0.041, "Molière": 0.03}], "closest_approach": {"about": "The turning point of a head-on collision with that energy in the centre-of-mass frame, by interpolating each method's energies.", "values": [{"energy_eV": 1, "distance_Å": {"r²SCAN": 2.41, "LDA": 2.305, "PBE0": 2.43, "ωB97M-V": 2.479, "Hartree–Fock": 2.679, "MP2": 2.437, "CCSD(T)": 2.517, "ZBL": 2.858, "Kr–C": 2.244, "Molière": 2.227}, "formulas'_errors_in_%_of_r²SCAN's_distance": {"ZBL": 18.6, "Kr–C": -6.9, "Molière": -7.6}, "of_the_methods_but_Hartree–Fock": {"spread_in_%_of_r²SCAN's_distance": 8.8, "against_ZBL": "all stop the atoms closer together"}}, {"energy_eV": 3, "distance_Å": {"r²SCAN": 2.198, "LDA": 2.131, "PBE0": 2.21, "ωB97M-V": 2.233, "Hartree–Fock": 2.352, "MP2": 2.211, "CCSD(T)": 2.256, "ZBL": 2.452, "Kr–C": 1.99, "Molière": 1.99}, "formulas'_errors_in_%_of_r²SCAN's_distance": {"ZBL": 11.6, "Kr–C": -9.5, "Molière": -9.5}, "of_the_methods_but_Hartree–Fock": {"spread_in_%_of_r²SCAN's_distance": 5.7, "against_ZBL": "all stop the atoms closer together"}}, {"energy_eV": 10, "distance_Å": {"r²SCAN": 1.897, "LDA": 1.864, "PBE0": 1.905, "ωB97M-V": 1.913, "Hartree–Fock": 1.973, "MP2": 1.905, "CCSD(T)": 1.926, "ZBL": 2.03, "Kr–C": 1.715, "Molière": 1.733}, "formulas'_errors_in_%_of_r²SCAN's_distance": {"ZBL": 7.0, "Kr–C": -9.6, "Molière": -8.7}, "of_the_methods_but_Hartree–Fock": {"spread_in_%_of_r²SCAN's_distance": 3.3, "against_ZBL": "all stop the atoms closer together"}}, {"energy_eV": 30, "distance_Å": {"r²SCAN": 1.603, "LDA": 1.586, "PBE0": 1.606, "ωB97M-V": 1.607, "Hartree–Fock": 1.635, "MP2": 1.608, "CCSD(T)": 1.617, "ZBL": 1.677, "Kr–C": 1.47, "Molière": 1.502}, "formulas'_errors_in_%_of_r²SCAN's_distance": {"ZBL": 4.6, "Kr–C": -8.3, "Molière": -6.2}, "of_the_methods_but_Hartree–Fock": {"spread_in_%_of_r²SCAN's_distance": 1.9, "against_ZBL": "all stop the atoms closer together"}}, {"energy_eV": 100, "distance_Å": {"r²SCAN": 1.292, "LDA": 1.285, "PBE0": 1.293, "ωB97M-V": 1.294, "Hartree–Fock": 1.307, "MP2": 1.296, "CCSD(T)": 1.299, "ZBL": 1.333, "Kr–C": 1.209, "Molière": 1.256}, "formulas'_errors_in_%_of_r²SCAN's_distance": {"ZBL": 3.2, "Kr–C": -6.5, "Molière": -2.8}, "of_the_methods_but_Hartree–Fock": {"spread_in_%_of_r²SCAN's_distance": 1.1, "against_ZBL": "all stop the atoms closer together"}}, {"energy_eV": 300, "distance_Å": {"r²SCAN": 1.039, "LDA": 1.035, "PBE0": 1.039, "ωB97M-V": 1.039, "Hartree–Fock": 1.046, "MP2": 1.041, "CCSD(T)": 1.042, "ZBL": 1.06, "Kr–C": 0.981, "Molière": 1.037}, "formulas'_errors_in_%_of_r²SCAN's_distance": {"ZBL": 2.0, "Kr–C": -5.6, "Molière": -0.2}, "of_the_methods_but_Hartree–Fock": {"spread_in_%_of_r²SCAN's_distance": 0.7, "against_ZBL": "all stop the atoms closer together"}}, {"energy_eV": 1000, "distance_Å": {"r²SCAN": 0.784, "LDA": 0.781, "PBE0": 0.784, "ωB97M-V": 0.784, "Hartree–Fock": 0.787, "MP2": 0.785, "CCSD(T)": 0.786, "ZBL": 0.799, "Kr–C": 0.748, "Molière": 0.807}, "formulas'_errors_in_%_of_r²SCAN's_distance": {"ZBL": 2.0, "Kr–C": -4.5, "Molière": 3.0}, "of_the_methods_but_Hartree–Fock": {"spread_in_%_of_r²SCAN's_distance": 0.5, "against_ZBL": "all stop the atoms closer together"}}, {"energy_eV": 3000, "distance_Å": {"r²SCAN": 0.577, "LDA": 0.577, "PBE0": 0.577, "ωB97M-V": 0.578, "Hartree–Fock": 0.579, "MP2": 0.578, "CCSD(T)": 0.578, "ZBL": 0.594, "Kr–C": 0.56, "Molière": 0.61}, "formulas'_errors_in_%_of_r²SCAN's_distance": {"ZBL": 2.9, "Kr–C": -3.0, "Molière": 5.6}, "of_the_methods_but_Hartree–Fock": {"spread_in_%_of_r²SCAN's_distance": 0.3, "against_ZBL": "all stop the atoms closer together"}}]}, "momentum_transfer_cross_section": {"about": "The classical scattering integral of 1 − cos θ over the impact area, at that energy in the centre-of-mass frame, by our own quadrature. A calculated curve counts only where it's positive, so the pair's attraction is left out. The nuclear stopping is the energy that the moving atom loses to one at rest, integrated over the impact area, and so is that area times half its loss in a head-on collision. It's for the elements' mean masses, and leaves out electronic stopping.", "values": [{"energy_eV": 100, "area_Å²": {"r²SCAN": 5.98, "LDA": 5.91, "PBE0": 5.99, "ωB97M-V": 5.99, "Hartree–Fock": 6.13, "MP2": 6.02, "CCSD(T)": 6.05, "ZBL": 6.39, "Kr–C": 5.15, "Molière": 5.5}, "formulas'_errors_in_%_of_r²SCAN's_area": {"ZBL": 6.8, "Kr–C": -13.8, "Molière": -8.1}, "nuclear_stopping": {"La on Hg": {"energy_in_the_laboratory_eV": 169, "eV_Å²": {"r²SCAN": 489.0, "ZBL": 523.0}}, "Hg on La": {"energy_in_the_laboratory_eV": 244, "eV_Å²": {"r²SCAN": 707.0, "ZBL": 755.0}}}}, {"energy_eV": 300, "area_Å²": {"r²SCAN": 3.91, "LDA": 3.88, "PBE0": 3.91, "ωB97M-V": 3.92, "Hartree–Fock": 3.97, "MP2": 3.93, "CCSD(T)": 3.94, "ZBL": 4.1, "Kr–C": 3.47, "Molière": 3.83}, "formulas'_errors_in_%_of_r²SCAN's_area": {"ZBL": 4.7, "Kr–C": -11.2, "Molière": -2.2}, "nuclear_stopping": {"La on Hg": {"energy_in_the_laboratory_eV": 508, "eV_Å²": {"r²SCAN": 961.0, "ZBL": 1010.0}}, "Hg on La": {"energy_in_the_laboratory_eV": 733, "eV_Å²": {"r²SCAN": 1390.0, "ZBL": 1450.0}}}}, {"energy_eV": 1000, "area_Å²": {"r²SCAN": 2.31, "LDA": 2.3, "PBE0": 2.31, "ωB97M-V": 2.31, "Hartree–Fock": 2.34, "MP2": 2.32, "CCSD(T)": 2.33, "ZBL": 2.39, "Kr–C": 2.09, "Molière": 2.4}, "formulas'_errors_in_%_of_r²SCAN's_area": {"ZBL": 3.4, "Kr–C": -9.7, "Molière": 3.7}, "nuclear_stopping": {"La on Hg": {"energy_in_the_laboratory_eV": 1692, "eV_Å²": {"r²SCAN": 1890.0, "ZBL": 1960.0}}, "Hg on La": {"energy_in_the_laboratory_eV": 2444, "eV_Å²": {"r²SCAN": 2730.0, "ZBL": 2820.0}}}}, {"energy_eV": 3000, "area_Å²": {"r²SCAN": 1.3, "LDA": 1.3, "PBE0": 1.3, "ωB97M-V": 1.3, "Hartree–Fock": 1.31, "MP2": 1.31, "CCSD(T)": 1.31, "ZBL": 1.37, "Kr–C": 1.21, "Molière": 1.43}, "formulas'_errors_in_%_of_r²SCAN's_area": {"ZBL": 5.0, "Kr–C": -7.1, "Molière": 9.8}, "nuclear_stopping": {"La on Hg": {"energy_in_the_laboratory_eV": 5077, "eV_Å²": {"r²SCAN": 3200.0, "ZBL": 3360.0}}, "Hg on La": {"energy_in_the_laboratory_eV": 7332, "eV_Å²": {"r²SCAN": 4620.0, "ZBL": 4850.0}}}}]}, "electronic_states": {"about": "In r²SCAN. The screening is the energy as a share of the bare nuclei's repulsion. The spin is the excess of electrons with one spin over those with the other, or 2S. Where S² is well over S(S + 1), the determinant mixes several spin states, and its spin needn't be the true ground state's. Other methods' spins are given where their lowest configuration's differs. A dipole is positive if the second atom's end is. The next configuration's energy is over the lowest's, and is given only where one that was run lies within 1 eV. It has to differ in its numbers of σ, π, δ or φ electrons, or of doubly filled orbitals.", "values": [{"distance_Å": 0.4, "screening": 0.0572, "electrons": "46 σ, 55 π, 28 δ, 8 φ", "spin": 1, "S²": 0.76, "highest_filled_level_eV": -5.03, "dipole_D": -3.12, "starts_tried": 6}, {"distance_Å": 0.45, "screening": 0.0451, "electrons": "46 σ, 55 π, 28 δ, 8 φ", "spin": 1, "S²": 0.76, "highest_filled_level_eV": -3.83, "dipole_D": -4.46, "starts_tried": 9}, {"distance_Å": 0.5, "screening": 0.0363, "electrons": "46 σ, 55 π, 28 δ, 8 φ", "spin": 1, "S²": 0.75, "highest_filled_level_eV": -3.61, "dipole_D": -4.62, "starts_tried": 11}, {"distance_Å": 0.6, "screening": 0.0241, "electrons": "46 σ, 56 π, 27 δ, 8 φ", "spin": 1, "S²": 0.75, "highest_filled_level_eV": -5.24, "dipole_D": -3.14, "next_configuration_eV": 0.16, "starts_tried": 13}, {"distance_Å": 0.7, "screening": 0.0162, "electrons": "47 σ, 56 π, 28 δ, 6 φ", "spin": 3, "S²": 3.76, "highest_filled_level_eV": -2.36, "dipole_D": -1.07, "spin_in_other_methods": {"Hartree–Fock": 7, "MP2": 5, "CCSD(T)": 5}, "next_configuration_eV": 0.42, "starts_tried": 29}, {"distance_Å": 0.8, "screening": 0.0112, "electrons": "49 σ, 57 π, 27 δ, 4 φ", "spin": 3, "S²": 3.8, "highest_filled_level_eV": -3.21, "dipole_D": 1.7, "spin_in_other_methods": {"PBE0": 5, "ωB97M-V": 5, "Hartree–Fock": 5, "MP2": 1, "CCSD(T)": 5}, "next_configuration_eV": 0.03, "starts_tried": 37}, {"distance_Å": 0.9, "screening": 0.00784, "electrons": "51 σ, 57 π, 25 δ, 4 φ", "spin": 3, "S²": 3.76, "highest_filled_level_eV": -2.81, "dipole_D": 0.96, "next_configuration_eV": 0.07, "starts_tried": 30}, {"distance_Å": 1.0, "screening": 0.00546, "electrons": "51 σ, 58 π, 24 δ, 4 φ", "spin": 1, "S²": 1.76, "highest_filled_level_eV": -2.58, "dipole_D": -1.38, "spin_in_other_methods": {"LDA": 3, "PBE0": 3, "ωB97M-V": 3, "Hartree–Fock": 3, "MP2": 3, "CCSD(T)": 3}, "next_configuration_eV": 0.26, "starts_tried": 20}, {"distance_Å": 1.1, "screening": 0.00381, "electrons": "50 σ, 59 π, 24 δ, 4 φ", "spin": 1, "S²": 0.76, "highest_filled_level_eV": -2.5, "dipole_D": -3.07, "spin_in_other_methods": {"Hartree–Fock": 3}, "next_configuration_eV": 0.18, "starts_tried": 18}, {"distance_Å": 1.2, "screening": 0.00269, "electrons": "50 σ, 59 π, 24 δ, 4 φ", "spin": 1, "S²": 0.76, "highest_filled_level_eV": -2.7, "dipole_D": -4.66, "next_configuration_eV": 0.44, "starts_tried": 14}, {"distance_Å": 1.3, "screening": 0.00192, "electrons": "50 σ, 59 π, 24 δ, 4 φ", "spin": 1, "S²": 0.76, "highest_filled_level_eV": -2.78, "dipole_D": -5.85, "spin_in_other_methods": {"Hartree–Fock": 3}, "next_configuration_eV": 0.46, "starts_tried": 14}, {"distance_Å": 1.4, "screening": 0.00138, "electrons": "50 σ, 59 π, 24 δ, 4 φ", "spin": 1, "S²": 0.76, "highest_filled_level_eV": -2.77, "dipole_D": -6.68, "spin_in_other_methods": {"Hartree–Fock": 3}, "next_configuration_eV": 0.37, "starts_tried": 16}, {"distance_Å": 1.5, "screening": 0.00101, "electrons": "50 σ, 59 π, 24 δ, 4 φ", "spin": 1, "S²": 0.76, "highest_filled_level_eV": -2.72, "dipole_D": -7.2, "spin_in_other_methods": {"Hartree–Fock": 3}, "next_configuration_eV": 0.2, "starts_tried": 16}, {"distance_Å": 1.6, "screening": 0.000738, "electrons": "50 σ, 59 π, 24 δ, 4 φ", "spin": 1, "S²": 0.76, "highest_filled_level_eV": -2.66, "dipole_D": -7.46, "spin_in_other_methods": {"Hartree–Fock": 3}, "next_configuration_eV": 0.01, "starts_tried": 19}, {"distance_Å": 1.8, "screening": 0.000394, "electrons": "51 σ, 58 π, 24 δ, 4 φ", "spin": 3, "S²": 3.76, "highest_filled_level_eV": -3.11, "dipole_D": -3.94, "next_configuration_eV": 0.17, "starts_tried": 23}, {"distance_Å": 2.0, "screening": 0.000206, "electrons": "51 σ, 58 π, 24 δ, 4 φ", "spin": 3, "S²": 3.76, "highest_filled_level_eV": -3.2, "dipole_D": -3.33, "next_configuration_eV": 0.25, "starts_tried": 24}, {"distance_Å": 2.2, "screening": 9.94e-05, "electrons": "51 σ, 58 π, 24 δ, 4 φ", "spin": 3, "S²": 3.76, "highest_filled_level_eV": -3.27, "dipole_D": -2.55, "next_configuration_eV": 0.33, "starts_tried": 26}, {"distance_Å": 2.4, "screening": 3.9e-05, "electrons": "51 σ, 58 π, 24 δ, 4 φ", "spin": 3, "S²": 3.76, "highest_filled_level_eV": -3.32, "dipole_D": -1.55, "next_configuration_eV": 0.41, "starts_tried": 15}, {"distance_Å": 2.6, "screening": 5.66e-06, "electrons": "51 σ, 58 π, 24 δ, 4 φ", "spin": 3, "S²": 3.76, "highest_filled_level_eV": -3.34, "dipole_D": -1.29, "next_configuration_eV": 0.3, "starts_tried": 20}, {"distance_Å": 2.8, "screening": -1.14e-05, "electrons": "51 σ, 58 π, 24 δ, 4 φ", "spin": 3, "S²": 3.76, "highest_filled_level_eV": -3.37, "dipole_D": -1.17, "next_configuration_eV": 0.2, "starts_tried": 20}, {"distance_Å": 3.0, "screening": -1.87e-05, "electrons": "51 σ, 58 π, 24 δ, 4 φ", "spin": 3, "S²": 3.76, "highest_filled_level_eV": -3.4, "dipole_D": -1.14, "next_configuration_eV": 0.12, "starts_tried": 19}]}, "convergence_with_the_basis": [{"distance_Å": 0.6, "r²SCAN_eV": {"double_zeta": 2696.1, "triple_zeta": 2637.0, "quadruple_zeta": 2620.8}, "triple_over_quadruple_in_%": 0.6}, {"distance_Å": 1.0, "r²SCAN_eV": {"double_zeta": 367.7, "triple_zeta": 358.3, "quadruple_zeta": 355.7}, "triple_over_quadruple_in_%": 0.7}, {"distance_Å": 1.6, "r²SCAN_eV": {"double_zeta": 31.1, "triple_zeta": 30.3, "quadruple_zeta": 29.93}, "triple_over_quadruple_in_%": 1.2}, {"distance_Å": 2.2, "r²SCAN_eV": {"double_zeta": 3.106, "triple_zeta": 2.968, "quadruple_zeta": 2.93}, "triple_over_quadruple_in_%": 1.3}], "against_VASP": {"about": "How close VASP's PAW files can come. These are other runs than those above: r²SCAN without spin and with Fermi smearing of 0.3 eV, for the pair and its atoms, so that both codes treat spin and occupations alike. The values are free energies. VASP had its PBE-made files, a cubic box of 11 Å and the stated cutoff. Its error is against PySCF with all electrons, and includes those of its frozen cores, its overlapping spheres, its cutoff and its box, and that of PySCF's basis. The box's reached 3.5% in tests with Cs, at 3 eV. VASP's error is given as a percentage only where the all-electron repulsion is over 3 eV. A null is a run that didn't converge or finish, as VASP's may not where its spheres overlap far.", "values": [{"distance_Å": 1.1, "all_electrons_eV": 227.2, "VASP_eV": {"La_s and Hg at 400 eV": 237.7, "La and Hg at 400 eV": 195.8, "La_GW and Hg_sv_GW at 900 eV": 210.2}, "error_in_%": {"La_s and Hg at 400 eV": 4.6, "La and Hg at 400 eV": -13.8, "La_GW and Hg_sv_GW at 900 eV": -7.5}}, {"distance_Å": 1.2, "all_electrons_eV": 146.9, "VASP_eV": {"La_s and Hg at 400 eV": 176.1, "La and Hg at 400 eV": 140.5, "La_GW and Hg_sv_GW at 900 eV": 143.1}, "error_in_%": {"La_s and Hg at 400 eV": 19.9, "La and Hg at 400 eV": -4.3, "La_GW and Hg_sv_GW at 900 eV": -2.6}}, {"distance_Å": 1.3, "all_electrons_eV": 96.78, "VASP_eV": {"La_s and Hg at 400 eV": 130.2, "La and Hg at 400 eV": 101.2, "La_GW and Hg_sv_GW at 900 eV": 97.07}, "error_in_%": {"La_s and Hg at 400 eV": 34.5, "La and Hg at 400 eV": 4.6, "La_GW and Hg_sv_GW at 900 eV": 0.3}}, {"distance_Å": 1.4, "all_electrons_eV": 64.82, "VASP_eV": {"La_s and Hg at 400 eV": 95.29, "La and Hg at 400 eV": 71.93, "La_GW and Hg_sv_GW at 900 eV": 65.83}, "error_in_%": {"La_s and Hg at 400 eV": 47.0, "La and Hg at 400 eV": 11.0, "La_GW and Hg_sv_GW at 900 eV": 1.6}}, {"distance_Å": 1.5, "all_electrons_eV": 43.95, "VASP_eV": {"La_s and Hg at 400 eV": 68.65, "La and Hg at 400 eV": 49.99, "La_GW and Hg_sv_GW at 900 eV": 44.69}, "error_in_%": {"La_s and Hg at 400 eV": 56.2, "La and Hg at 400 eV": 13.8, "La_GW and Hg_sv_GW at 900 eV": 1.7}}, {"distance_Å": 1.6, "all_electrons_eV": 30.06, "VASP_eV": {"La_s and Hg at 400 eV": 48.14, "La and Hg at 400 eV": 34.18, "La_GW and Hg_sv_GW at 900 eV": 30.42}, "error_in_%": {"La_s and Hg at 400 eV": 60.1, "La and Hg at 400 eV": 13.7, "La_GW and Hg_sv_GW at 900 eV": 1.2}}, {"distance_Å": 1.8, "all_electrons_eV": 14.23, "VASP_eV": {"La_s and Hg at 400 eV": 21.39, "La and Hg at 400 eV": 15.69, "La_GW and Hg_sv_GW at 900 eV": 14.25}, "error_in_%": {"La_s and Hg at 400 eV": 50.3, "La and Hg at 400 eV": 10.3, "La_GW and Hg_sv_GW at 900 eV": 0.1}}, {"distance_Å": 2.0, "all_electrons_eV": 6.666, "VASP_eV": {"La_s and Hg at 400 eV": 8.575, "La and Hg at 400 eV": 7.17, "La_GW and Hg_sv_GW at 900 eV": 6.668}, "error_in_%": {"La_s and Hg at 400 eV": 28.6, "La and Hg at 400 eV": 7.6, "La_GW and Hg_sv_GW at 900 eV": 0.0}}, {"distance_Å": 2.2, "all_electrons_eV": 2.931, "VASP_eV": {"La_s and Hg at 400 eV": 3.312, "La and Hg at 400 eV": 3.139, "La_GW and Hg_sv_GW at 900 eV": 2.961}}, {"distance_Å": 2.4, "all_electrons_eV": 1.076, "VASP_eV": {"La_s and Hg at 400 eV": 1.212, "La and Hg at 400 eV": 1.188, "La_GW and Hg_sv_GW at 900 eV": 1.12}}]}, "run_times": ["a free atom's levels in PySCF, in r²SCAN and then Hartree–Fock, to choose its frozen core, 2 runs (1 atoms): 8 to 38 s each on 16 vCPUs (AMD EPYC).", "all-electron runs of a free atom in PySCF: a search of its configurations in r²SCAN, and then LDA, PBE0, ωB97M-V, Hartree–Fock, MP2 and CCSD(T), 2 runs (1 atoms): 48 to 1,109 s each on 16 vCPUs (Intel Xeon).", "all-electron runs of the pair at each distance in PySCF: a search of its configurations in r²SCAN, and then LDA, PBE0, ωB97M-V, Hartree–Fock, MP2 and CCSD(T) (2 atoms): 18,382 s on 32 vCPUs (AMD EPYC).", "a search of the pair's configurations, in all-electron Hartree–Fock in PySCF (2 atoms): 23,193 s on 32 vCPUs (Intel Xeon).", "all-electron runs of a free atom in PySCF, from each high-spin filling of its s and d orbitals: r²SCAN, LDA, PBE0, ωB97M-V, Hartree–Fock, MP2 and CCSD(T) (1 atoms): 570 s on 16 vCPUs (AMD EPYC).", "all-electron r²SCAN single points without spin in PySCF, of the pair and its atoms (2 atoms): 655 s on 16 vCPUs (Intel Xeon)."]}